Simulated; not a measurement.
{"formula": "SrNbV2O8", "space_group": "P-3m1", "property": "magnetic moments under pressure", "method": {"name": "r²SCAN+U (U = 1 eV on V), from cells of slightly less and more volume with the shape and atoms relaxed, at 0 K", "program": "dft", "known_error": "In our tests of r²SCAN on three strongly magnetic metals, the net moment's fall with pressure was within 12% of the measured one in two of them, but three times too small in YFe₂, and in 29 crystals whose d ln m/d ln V was 1 or more, another meta-GGA found no magnetic order in half, and typically differed by a factor of two in the rest."}, "notes": ["The remaining notes are on the crystal's structure and ground state.", "r²SCAN+U can choose the wrong magnetic order, or give one to a crystal that really has none."], "caution": "The crystal's structure or ground state is in some doubt; see the notes after the results.", "values": {"log_moment_slope_with_log_volume": 0.33, "hydrostatic_bulk_modulus_GPa": 75.2}, "structure": {"cell": {"a": 5.565, "c": 6.794}, "sites": [["Sr", "1a", 0, 0, 0], ["Nb", "1b", 0, 0, 0.5], ["V", "2d", "1/3", "2/3", 0.2338], ["O", "2d", "1/3", "2/3", 0.9923], ["O", "6i", 0.1612, 0.8388, 0.318]], "relaxed_in": "r²SCAN+U (U = 1 eV on V)", "starting_structure": "a calculated one from the Alexandria database"}, "ground_state": {"method": "r²SCAN+U", "program": "dft", "energy_above_hull_meV_per_atom": 91, "magnetic_order": "ferromagnetic", "kind_of_order_is_decided_in_this_method": false}, "notes_on_the_results": {"notes": ["With 2% less and more volume (steps of 0.02 in ln V), and the shape and atoms relaxed, in the same magnetic order, the pressure changes by +1.59 and −1.42 GPa, which is a bulk modulus of 75.2 GPa. Each 1% of volume changes a by 0.24% and c by 0.52%.", "The integral of the spin density's size, which is 0.12 μB per atom, changes by −0.66% when squeezed and by +0.65% when stretched, so d ln m/d ln V is 0.33. The net moment doesn't change.", "The remaining notes are on the crystal's structure and ground state.", "The magnetic order is undecided, since the lowest states are too close to rank with confidence.", "The Nb and V ions lie on a symmetry axis and, by a rough count from the net moment, may have their d level partly filled, and no run started from a Jahn–Teller distortion that alternates from ion to ion. So r²SCAN+U could have missed a gap that needs such a distortion, or an order of the orbitals or charges.", "The ground state's Fermi level lies about 0.6 eV above a gap of about 2.5 eV, with 1 electron between them for every 12 atoms.", "The crystal comes out as a metal with its U, which suits insulators: a U favours moments, and an order of charges or orbitals that would open a gap can be missed."]}, "run_times": {"this_property": ["r²SCAN+U relaxation in a fixed cell, 5 runs (12 atoms, 486 k-points, spin-polarised): from 13 s (1 step) to 39 s (6 steps) on 16 vCPUs (AMD EPYC), summing to 2.0 min."]}}